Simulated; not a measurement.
{"formula": "CuAuGa2O4", "space_group": "P-6m2", "property": "point defect", "of": {"defect": "Cu on Au's site"}, "method": {"name": "r²SCAN supercell at one k-point, searched from several starting structures in PBEsol, corrected for its size, and set against HSE06's band edges", "program": "VASP 6.6.1, with our DFT code for the band edges and the permittivity, and pydefect 0.10.1 for the correction"}, "notes": ["Charges from +2 to −2 were calculated, in a supercell of 96 atoms whose images lie 10.3 Å apart. There, at one mean-value k-point, away from Γ, VASP relaxed twelve defect structures with PBEsol, and then, with r²SCAN, the best at each charge that the defect held. A relaxation stops, often at its first step in the second functional, once it is predicted to gain under 4 meV more in the first or 8 meV in the second, and that gain is counted. One that runs out of steps may have up to 50 meV left. The size correction (after Kumagai and Oba) uses a static permittivity of 8.1 to 12.3 by axis.", "Where Cu has a partly filled d or f shell, its levels are less sure, since r²SCAN misplaces such a shell.", "An electron that might trap itself beside it wasn't sought. Only the nearest neighbours are listed, so longer bonds may be left out.", "The remaining notes are on the crystal's structure and ground state.", "r²SCAN binds monovalent Cu in oxides too weakly against divalent Cu and the metal, by about 0.1 eV for each Cu atom in our test against measurement. So it makes Cu₂O unstable against CuO and Cu, though the real one is stable.", "r²SCAN puts Cu's and Ag's filled d levels too high, so such a compound's gap is typically 0.8 to 1.5 eV too narrow, and can close."], "caution": "Some of these results are doubtful; see the notes after them.", "structure": {"cell": {"a": 2.986, "c": 11.879}, "sites": [["Cu", "1a", 0, 0, 0], ["Au", "1d", "1/3", "2/3", 0.5], ["Ga", "2i", "2/3", "1/3", 0.2402], ["O", "2g", 0, 0, 0.1556], ["O", "2h", "1/3", "2/3", 0.3236]], "relaxed_in": "r²SCAN", "starting_structure": "a calculated one from the Open Quantum Materials Database"}, "values": {"host_band_gap_eV": 1.49, "stable_charges": [0], "transition_levels": [], "formation_energy_with_fermi_level_at_valence_band_top_eV": {"0": -0.66}, "formation_energy_with_fermi_level_in_mid_gap_eV": -0.66, "growth_for_these_energies": {"favours_the_defect": "most", "chemical_potentials_from_elements_at_0_K_eV": {"Cu": -0.14, "Au": 0.0}, "in_equilibrium_with": ["the phases into which the crystal would decompose, in its place", "elemental Au", "solid CuAu₂ from Alexandria"]}, "opposite_growth": {"chemical_potentials_from_elements_at_0_K_eV": {"Cu": -0.44, "Au": 0.0}, "in_equilibrium_with": ["the phases into which the crystal would decompose, in its place", "elemental Au", "O₂ gas at 1000 K and 1 bar", "solid CuO from the Materials Project"], "adds_to_formation_energy_eV": 0.3}}, "ground_state": {"method": "r²SCAN", "program": "our DFT code", "energy_above_hull_meV_per_atom": 77, "magnetic_order": "none"}, "notes_on_the_results": {"notes": ["Its formation energy is below zero at every Fermi level, so either the crystal takes up this defect in bulk, or a competing phase that would limit it isn't listed.", "Aligned by the mean electrostatic potential, HSE06's valence-band top lies 0.51 eV below r²SCAN's, and its conduction-band bottom 0.31 eV above r²SCAN's, whose gap is 0.67 eV with the supercell's settings. These values leave out spin–orbit coupling, which narrows the ground state's gap by 0.09 eV. Unless it is said below, a deep level stays put while those edges move, so its depth changes by that edge's shift.", "The defect is neutral at every Fermi level, with no level in the gap.", "At a charge of 0, it has 2 O at 1.99 Å, where Au had 2 O at 2.10 Å.", "These energies put the crystal 77 meV per atom above its competing phases of other formulas, so it is taken as level with them, which narrows the chemical potentials' range or fixes them.", "O₂ is taken as no richer than at 1000 K and 1 bar, and all else is at 0 K. No growth is in equilibrium with so unstable a crystal. Its own atoms' chemical potentials are on average 0.08 eV higher than those that are used, and one element's may be many times that, which would shift the formation energies, but not the levels."], "on_the_method": {"known_error": "This sort of defect wasn't checked systematically, but donors' levels deeper than 0.1 eV were 0.4 eV from measured ones on average, and anion vacancies' 0.6 eV; formation energies were 0.5 eV off for Schottky and Frenkel pairs, nearly all in halides, and a like calculation of neutral oxygen vacancies was 0.8 eV off."}}, "run_times": {"this_property": ["Our DFT code, r²SCAN single point (8 atoms, 128 k-points): 10 s on 4 vCPUs (Intel Xeon).", "Our DFT code, HSE06 single point with band energies (8 atoms, 243 k-points, bands at 2 k-points): 48 s on 16 vCPUs (Intel Xeon).", "Our DFT code, r²SCAN single point with band energies (8 atoms, 300 k-points, bands at 4 k-points): 9 s on 4 vCPUs (Intel Xeon).", "Our DFT code, r²SCAN DFPT Γ-point phonons, permittivity and Born charges with their ground state (8 atoms, 243 k-points, further k-points of its own for the field's response): 52 s on 16 vCPUs (Intel Xeon).", "pydefect, finite-size charge corrections, 10 runs: 2 to 4 s each on 4 vCPUs (Intel Xeon), summing to 30 s.", "Its runs, timed or not, include those on the perfect crystal, and any on an element, but not those behind its hull of competing phases."]}}